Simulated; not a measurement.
{"formula": "LiCl", "space_group": "Fm-3m", "property": "relaxed structure and ground state", "method": {"name": "BLYP", "program": "dft", "in_general": "The crystal is relaxed with density functional theory in a plane-wave PAW code, using BLYP, a GGA functional, with spin. DFT starts from a learned potential's guess (PET-MAD or PET-OMat) where that lies near the starting structure, and from the starting structure too where the guess goes far. A few collinear magnetic orders are tried wherever a moment survives, and the relaxation keeps the starting symmetry unless such an order lowers it. All this is at 0 K, for perfectly ordered crystals, without zero-point energy, spin–orbit coupling, a Hubbard U or long-range dispersion forces."}, "structure": {"cell": {"a": 5.231}, "sites": [["Li", "4a", 0, 0, 0], ["Cl", "4b", 0.5, 0.5, 0.5]], "relaxed_in": "BLYP", "starting_structure": "a measured one from the Crystallography Open Database", "before_relaxation": {"space_group": "Fm-3m", "cell": {"a": 5.143}, "sites": [["Li", "4a", 0, 0, 0], ["Cl", "4b", 0.5, 0.5, 0.5]]}}, "values": {"volume_Å3_per_atom": 17.89, "density_g_per_cm3": 1.97, "formation_energy_eV_per_atom": -1.929, "band_gap_eV": 6.13, "least_direct_gap_eV": 6.13, "magnetic_order": "none"}, "measured": ["Measured at an unlisted temperature: a = 5.143 Å (Physikalische Zeitschrift 24, 209, 1923; COD 1010326). Cells that old were often given in kX units, and so may be 0.2% too short. The relaxed volume is 5.2% larger."], "notes_on_the_results": {"notes": ["Relaxed LiCl: space group Fm-3m, 2 atoms in the primitive cell, 17.89 Å³ per atom, 1.97 g/cm³", "Neighbours: Li has 6 Cl at 2.62 Å [LiCl₆ octahedron]. Cl has 6 Li at 2.62 Å. The shortest Li–Li distance is 3.70 Å.", "Formation energy: −1.929 eV per atom, from bcc Li (space group Im-3m) and Cl₂ molecules.", "Magnetism: no moments survive from a start with parallel spins.", "Band gap (BLYP): 6.13 eV, direct, at Γ. The valence bands are as high at a point near k = (0.12, 0.12, 0), to within 0.01 eV. Here k is in the reciprocal axes of the conventional cell."]}, "run_times": {"this_calculation": ["BLYP single point, 2 runs (2 atoms): 3 s (7×7×7 k-mesh, spin-polarised) and 3 s (1,024 k-points) on 4 vCPUs (Intel Xeon).", "BLYP relaxation (2 atoms, 7×7×7 k-mesh, 5 steps): 5 s on 4 vCPUs (Intel Xeon).", "BLYP single point with band energies, 2 runs (2 atoms, 6×6×6 k-mesh): 1 s (bands at 69 k-points) and 1 s (bands at 9 k-points) on 4 vCPUs (Intel Xeon).", "Together these used 52 vCPU-seconds."]}}